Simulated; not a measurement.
{"formula": "C10H8CoN2O6V2", "space_group": "P-1", "property": "altermagnetism and spin splitting", "method": {"name": "r²SCAN+rVV10", "program": "dft", "known_error": "Its classing of a given order agreed with a second analysis for all 137 antiferromagnets in our tests, so it is as sure as the calculated order and structure."}, "notes": ["These values belong to the calculated collinear order, which may well not be the real one, and another order would have others.", "The remaining notes are on the crystal's structure and ground state.", "Without a U, the gap in r²SCAN+rVV10 of a compound with moments on an open d shell can be several times too narrow.", "r²SCAN+rVV10 can choose the wrong magnetic order, or give one to a crystal that really has none."], "values": {"is_altermagnet": false, "largest_spin_moment_within_a_sphere_μB": 2.45}, "structure": {"cell": {"a": 8.015, "b": 8.467, "c": 9.915, "alpha": 87.03, "beta": 77.16, "gamma": 75.8}, "sites": [["N", "2i", 0.0154, 0.3492, 0.2532], ["N", "2i", 0.3378, 0.6626, 0.3621], ["H", "2i", 0.022, 0.1118, 0.2117], ["H", "2i", 0.028, 0.5865, 0.2751], ["H", "2i", 0.2266, 0.9024, 0.3224], ["H", "2i", 0.2513, 0.0913, 0.9944], ["H", "2i", 0.2563, 0.5883, 0.0632], ["H", "2i", 0.3074, 0.586, 0.83], ["H", "2i", 0.4437, 0.9141, 0.1017], ["H", "2i", 0.4672, 0.4249, 0.3856], ["Co", "2i", 0.1644, 0.6596, 0.5509], ["V", "2i", 0.2287, 0.2246, 0.5292], ["V", "2i", 0.3772, 0.9095, 0.7028], ["C", "2i", 0.0791, 0.2139, 0.1752], ["C", "2i", 0.0804, 0.479, 0.2104], ["C", "2i", 0.208, 0.2028, 0.0549], ["C", "2i", 0.2083, 0.4793, 0.0912], ["C", "2i", 0.2763, 0.3381, 0.011], ["C", "2i", 0.3319, 0.7972, 0.2836], ["C", "2i", 0.4082, 0.4748, 0.8021], ["C", "2i", 0.412, 0.3355, 0.8836], ["C", "2i", 0.4537, 0.803, 0.1614], ["C", "2i", 0.4663, 0.5301, 0.319], ["O", "2i", 0.0356, 0.1992, 0.5119], ["O", "2i", 0.2134, 0.423, 0.5452], ["O", "2i", 0.2697, 0.8004, 0.6331], ["O", "2i", 0.2834, 0.1224, 0.6799], ["O", "2i", 0.3582, 0.868, 0.8652], ["O", "2i", 0.3929, 0.1416, 0.3833]], "relaxed_in": "r²SCAN+rVV10", "starting_structure": "a measured one from the Crystallography Open Database"}, "ground_state": {"method": "r²SCAN+rVV10", "program": "dft", "energy_above_hull_meV_per_atom": 177, "magnetic_order": "antiferromagnetic"}, "notes_on_the_results": {"notes": ["In the calculated order, spins are opposed in all of the Co–Co pairs at 4.50 Å and in all at 5.29 Å. The real crystal's pattern can be another.", "It isn't an altermagnet, since an inversion takes one spin's atoms to the other's, which makes the two spins' bands the same at every k-point. None of the orders that were searched is one."]}}